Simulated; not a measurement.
{"formula": "Au4GaBi2Sb", "space_group": "P2/m", "property": "relaxed structure and formation energy", "method": {"name": "r²SCAN", "program": "dft", "known_error": "On compounds other than oxides and halides in our tests, it missed measured formation enthalpies by 0.06 eV per atom and volumes by 1.6% on average. Its competing phases and elements may have used any of our builds. Put on one zero, their energies agreed within 0.13 meV per atom in nine of ten, but about one magnetic run in fifty ended in another state."}, "notes": ["A learned potential took the relaxation's first steps, and DFT finished it. No distortion of lower symmetry was looked for, except any that an order of spins or orbitals brings, so the crystal may be unstable against one.", "The values with spin–orbit coupling rest on a further run, with no atom moved. All the others leave it out. In our tests on four compounds of Pb, formation energies lay 0.12 eV per atom below measured enthalpies on average without the coupling, and 0.03 below with it.", "The hull is built from a list of measured and predicted phases of these elements, in the same method. Most of those were relaxed by a learned potential and then loosely by DFT, which in a few left the potential's cell as it was.", "In our tests the cohesive energies of 22 transition metals missed by 0.4 eV per atom on average, and a compound carries its elements' errors in proportion.", "Without spin–orbit coupling, which lowers free atoms of Tl, Pb, Bi and Po, the cohesive energy is too high.", "The states at the Fermi level are averaged over about 0.1 eV.", "A label such as Au1 counts that element's sites, in the structure's order.", "Our list of phases has no other structure of this formula, so none was compared."], "structure": {"cell": {"a": 6.85, "b": 4.168, "c": 6.978, "beta": 111.63}, "sites": [["Au", "2m", 0.2239, 0, 0.7509], ["Au", "2n", 0.21, 0.5, 0.2223], ["Ga", "1a", 0, 0, 0], ["Bi", "1e", 0.5, 0.5, 0], ["Bi", "1g", 0.5, 0, 0.5], ["Sb", "1f", 0, 0.5, 0.5]], "relaxed_in": "r²SCAN", "before_relaxation": {"source": "a calculated one from the Alexandria database", "space_group": "P2/m", "cell": {"a": 7.047, "b": 4.033, "c": 7.144, "beta": 109.29}, "sites": [["Au", "2m", 0.2268, 0, 0.7518], ["Au", "2n", 0.2154, 0.5, 0.2276], ["Ga", "1a", 0, 0, 0], ["Bi", "1e", 0.5, 0.5, 0], ["Bi", "1g", 0.5, 0, 0.5], ["Sb", "1f", 0, 0.5, 0.5]]}}, "values": {"formation_energy_eV_per_atom": -0.016, "energy_above_hull_meV_per_atom": 60, "cohesive_energy_eV_per_atom": 2.97, "band_gap_eV": 0.0, "states_at_fermi_level_per_eV_per_atom": 0.4, "unenhanced_sommerfeld_coefficient_mJ_per_K2_per_mol_of_atoms": 0.95, "density_g_per_cm3": 12.53, "volume_Å3_per_atom": 23.15, "magnetic_order": "none", "formation_energy_with_spin_orbit_eV_per_atom": 0.006, "band_gap_with_spin_orbit_eV": 0.0, "states_at_fermi_level_with_spin_orbit_per_eV_per_atom": 0.42, "dimensions_of_bonding": 3, "is_polar": false, "nearest_neighbours_Å": {"Au–Ga": 2.68, "Au–Sb": 2.79, "Au–Bi": 2.92}, "neighbours": {"Au1": "1 Ga at 2.71 Å, 2 Sb at 2.79 Å and 3 Bi (2 at 2.92 and 1 at 3.01 Å)", "Au2": "2 Ga at 2.68 Å, 1 Sb at 2.81 Å and 3 Bi (1 at 2.94 and 2 at 3.03 Å)", "Ga": "6 Au (4 at 2.68 and 2 at 2.71 Å) [octahedron, angles 78 to 102°]", "Bi1": "6 Au (4 at 2.92 and 2 at 2.94 Å) [octahedron, angles 84 to 96°]", "Bi2": "6 Au (2 at 3.01 and 4 at 3.03 Å) [octahedron, angles 87 to 93°]", "Sb": "6 Au (4 at 2.79 and 2 at 2.81 Å) [octahedron, angles 83 to 97°]"}, "shortest_distances_of_other_pairs_Å": {"Au–Au": 3.37, "Ga–Bi": 3.89, "Bi–Sb": 3.89}, "lowest_mixture_of_other_formulas": [{"formula": "AuBi", "space_group": "P6_3/mmc", "share_of_atoms": 0.5, "formation_energy_eV_per_atom": -0.012, "structure_is_from": "Alexandria"}, {"formula": "Au3Ga2", "space_group": "Pnma", "share_of_atoms": 0.312, "formation_energy_eV_per_atom": -0.187, "structure_is_from": "Alexandria"}, {"formula": "AuSb2", "space_group": "Pa-3", "share_of_atoms": 0.188, "formation_energy_eV_per_atom": -0.059, "structure_is_from": "the Materials Project"}], "energy_above_that_mixture_meV_per_atom": 60}, "notes_on_the_results": {"notes": ["The formation energy is relative to fcc Au, α-Ga, rhombohedral Bi and rhombohedral Sb.", "No lower state came from starting with parallel spins."]}, "run_times": {"relaxation_and_ground_state": ["The learned potential PET-MAD, first guess at the structure, which DFT may not use (8 atoms): 15 s on 4 vCPUs (AMD EPYC).", "r²SCAN single point, 4 runs (8 atoms): from 15 s (54 k-points, spin-polarised) to 26 s (180 k-points, spin-polarised, light settings) on 4 vCPUs (AMD EPYC), summing to 82 s.", "r²SCAN single point (8 atoms, 490 k-points): 10 s on 16 vCPUs (AMD EPYC).", "r²SCAN relaxation, 2 runs (8 atoms, 6 steps): 17 s (224 k-points) and 24 s (490 k-points) on 16 vCPUs (AMD EPYC).", "r²SCAN single point with band energies (8 atoms, 250 k-points, bands at 324 k-points): 15 s on 16 vCPUs (AMD EPYC).", "r²SCAN single point with density of states (8 atoms, 120 k-points, 960-point k-mesh for the density of states): 14 s on 16 vCPUs (Intel Xeon).", "r²SCAN+SOC single point with density of states (8 atoms, 120 k-points, 960-point k-mesh for the density of states): 40 s on 16 vCPUs (AMD EPYC).", "Together these used 38 vCPU-minutes."]}}